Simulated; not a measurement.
{"material": "amorphous AlGaO₃ on monolayer WS₂", "family": "amorphous insulators on monolayer channels", "design": {"channel": "WS2", "host": "Al", "guest": "Ga", "share": 0.5, "nitrogen": 0}, "what": "one periodic stack of amorphous AlGaO₃ and monolayer WS₂, with two interfaces", "formula": "Al27Ga27W12H8O85S24", "method": "A stack is periodic, with one perfect trigonal prismatic sheet of 12 formula units between the two faces of a film of the insulator. The film was melted and quenched alone by the learned potential PET-MAD, with every mass set to 25 u, and four hydrogens on each face, which extra anions balance (two H₂O in an oxide). Restraints kept it within 21 Å, the anions apart, and each hydrogen on an anion near its face. That potential, with D3's dispersion, laid the sheet on the film and set the stack's height. Then r²SCAN+rVV10 relaxed its atoms for up to about eight steps at Γ, and r²SCAN at one other k-point lined up the sheet and the film's middle by the potentials at their atoms. The insulator's edges are medians over 6 cells of the glass alone, which PET-MAD quenched and r²SCAN relaxed. They are from PBE0 with 1/ε∞ of exact exchange, in one snapshot of PET-MAD's zero-point and 300 K vibrations. The sheet is cut from the 2H crystal, as r²SCAN+rVV10 relaxes that. Its edges are the free sheet's in HSE06, each moved as spin–orbit coupling moves r²SCAN's. The code is our DFT code, but for the crystal, the spin–orbit shifts and the glass's ε∞, which are VASP's.", "check_against_measurements": {"summary": "This method failed its check, against 20 barriers for holes by photoemission on MoS₂ and WS₂ of one or more layers. A change of insulator was 1.31 eV off (root mean square), where 0.5 was allowed and predicting no change gives 1.28. The values were 1.0 eV off, and the worst, one each of TiO₂ and ZnO, 2.5 eV. Three changes of channel on silica were 0.95 eV off, against 0.57. Six conduction edges by internal photoemission were from 0.4 eV too low to 1.4 eV too high. These figures are from before hydrogen was tethered to the anions in the melt. The channel's gap, which the barrier for electrons subtracts, is unchecked, as are the density, the permittivity and the bonds.", "properties": {}}, "caveats": ["The barriers rest on the dipoles of the film's faces, which the potential and the assumed amount of hydrogen set, and the standard errors leave that out. The potential feels no long-range field, and nothing keeps a film unpolarised. So a stack's barriers are for the film's middle, between faces whose own can differ by 2 eV. An insulator that is grown on a sheet may meet it quite differently, and its screening of the sheet's gap isn't included.", "A stack has a gap if r²SCAN gives it over 0.3 eV at its one k-point. The others are averaged in, and the mean is unsound if they are the majority.", "By our own rule, a cell is partly crystallised if its cations' strongest Bragg peak is over half a perfect crystal's. Glassy ones have 0.15 to 0.4 of it, and some lie between.", "The hybrid's gaps of these glasses can miss those of real films by about 2 eV either way. Silica's is 9.9 eV against a measured 8.9 (Afanas'ev and Stesmans, 2000).", "The quick quench leaves defects in some films, such as molecules of water, or silicon with under four anions."], "against_photoemission": "This very pair wasn't compared. In the check's Al₂O₃ on monolayer WS₂, the barrier for holes is 0.32 eV above one group's measured value. This design may miss by another amount.", "this_stack": {"electron_barrier_ev": 1.234, "hole_barrier_ev": 2.505, "r2scan_gap_at_one_k_point_ev": 2.447}, "mean_of_all_stacks": {"electron_barrier_ev": 0.627, "hole_barrier_ev": 3.11, "percent_with_a_gap": 100.0}, "partly_crystallised": false, "strongest_bragg_peak_of_the_cations": 0.254, "closest_pair_across_without_hydrogen": {"atoms": "S–O", "angstrom": 2.72}, "hydrogens_on_no_anion": 0, "oxygens_with_two_or_more_hydrogens": 0, "quench_ps": 15.0, "structure_from_learned_potential": {"lattice_angstrom": [[10.97, 0.0, 0.0], [-5.485, 9.5, 0.0], [0.0, 0.0, 24.826]], "sites_fractional": [["W", 0.1765, 0.6554, 0.0628], ["S", 0.8423, 0.3234, 0.999], ["S", 0.8443, 0.3237, 0.1248], ["W", 0.3443, 0.9905, 0.0628], ["S", 0.0116, 0.656, 0.9997], ["S", 0.0099, 0.657, 0.1253], ["W", 0.1755, 0.1559, 0.061], ["S", 0.8432, 0.8217, 0.998], ["S", 0.844, 0.8243, 0.1242], ["W", 0.3431, 0.49, 0.0618], ["S", 0.0098, 0.1568, 0.9975], ["S", 0.0069, 0.1545, 0.1226], ["W", 0.5107, 0.8225, 0.0627], ["S", 0.1771, 0.4907, 0.9988], ["S", 0.1751, 0.4878, 0.1249], ["W", 0.5107, 0.3238, 0.0624], ["S", 0.1779, 0.9892, 0.999], ["S", 0.1759, 0.9908, 0.1246], ["W", 0.6766, 0.6562, 0.0619], ["S", 0.344, 0.3237, 0.9989], ["S", 0.3422, 0.3226, 0.1239], ["W", 0.8421, 0.9887, 0.0603], ["S", 0.5098, 0.6562, 0.9994], ["S", 0.5095, 0.6555, 0.1252], ["W", 0.6764, 0.1569, 0.0623], ["S", 0.3441, 0.8217, 0.0009], ["S", 0.3434, 0.823, 0.1257], ["W", 0.8434, 0.4901, 0.0623], ["S", 0.5107, 0.1582, 0.0003], ["S", 0.5104, 0.1572, 0.1257], ["W", 0.01, 0.8227, 0.0617], ["S", 0.6769, 0.4897, 0.9991], ["S", 0.6774, 0.4908, 0.1253], ["W", 0.0095, 0.3228, 0.0611], ["S", 0.6738, 0.9894, 0.9987], ["S", 0.678, 0.9905, 0.1248], ["Al", 0.6359, 0.3664, 0.4289], ["Al", 0.5138, 0.6566, 0.8347], ["O", 0.0831, 0.9482, 0.2757], ["O", 0.3518, 0.7194, 0.354], ["Ga", 0.7823, 0.7217, 0.4095], ["Al", 0.1382, 0.9217, 0.778], ["Ga", 0.5827, 0.9259, 0.7692], ["O", 0.037, 0.3709, 0.6459], ["Al", 0.8774, 0.2858, 0.5995], ["O", 0.0894, 0.0529, 0.7691], ["Al", 0.4023, 0.8374, 0.8808], ["Ga", 0.1564, 0.1383, 0.7031], ["O", 0.7373, 0.0975, 0.4815], ["O", 0.25, 0.3269, 0.6812], ["O", 0.9001, 0.4167, 0.4782], ["O", 0.951, 0.4776, 0.584], ["O", 0.475, 0.3163, 0.3946], ["O", 0.4071, 0.9659, 0.2722], ["Ga", 0.3715, 0.7132, 0.6827], ["O", 0.8317, 0.7403, 0.7391], ["O", 0.6344, 0.5373, 0.6741], ["O", 0.2126, 0.2162, 0.5733], ["Al", 0.575, 0.4181, 0.811], ["Ga", 0.3506, 0.9784, 0.7115], ["O", 0.5298, 0.2748, 0.8504], ["Ga", 0.44, 0.3531, 0.3264], ["O", 0.4786, 0.3277, 0.6148], ["O", 0.1345, 0.4278, 0.3154], ["Ga", 0.6443, 0.7101, 0.3071], ["O", 0.7507, 0.6238, 0.3352], ["O", 0.2232, 0.7279, 0.8781], ["O", 0.527, 0.9698, 0.8331], ["O", 0.7155, 0.524, 0.5499], ["Al", 0.6312, 0.5924, 0.5038], ["O", 0.0333, 0.762, 0.8094], ["Ga", 0.8899, 0.9422, 0.6167], ["O", 0.5337, 0.7865, 0.2685], ["Al", 0.0696, 0.5415, 0.2957], ["O", 0.8904, 0.6334, 0.8839], ["O", 0.3123, 0.1851, 0.2941], ["Ga", 0.0558, 0.8448, 0.5653], ["Ga", 0.6073, 0.1277, 0.5162], ["Al", 0.9628, 0.7384, 0.6929], ["Al", 0.805, 0.1657, 0.726], ["O", 0.8137, 0.0497, 0.7702], ["O", 0.2467, 0.9685, 0.5831], ["O", 0.8046, 0.8377, 0.263], ["O", 0.4556, 0.6112, 0.6984], ["O", 0.4882, 0.7432, 0.8865], ["O", 0.2346, 0.9105, 0.3625], ["O", 0.7418, 0.8379, 0.3624], ["Ga", 0.2681, 0.9919, 0.2958], ["O", 0.4687, 0.5372, 0.3136], ["O", 0.2688, 0.3574, 0.3784], ["O", 0.713, 0.7683, 0.4737], ["O", 0.5991, 0.7646, 0.7753], ["Al", 0.9225, 0.2361, 0.4805], ["O", 0.9753, 0.8536, 0.3955], ["Ga", 0.7855, 0.9528, 0.496], ["O", 0.395, 0.8394, 0.7345], ["O", 0.9967, 0.9719, 0.5495], ["O", 0.449, 0.0241, 0.644], ["O", 0.6856, 0.2129, 0.5829], ["O", 0.5912, 0.367, 0.2832], ["O", 0.2197, 0.7255, 0.5672], ["Ga", 0.9557, 0.0687, 0.8127], ["Al", 0.6554, 0.6977, 0.7118], ["O", 0.1856, 0.3147, 0.4816], ["Al", 0.9318, 0.4417, 0.4089], ["Al", 0.3663, 0.8942, 0.5917], ["O", 0.7124, 0.8265, 0.6602], ["Ga", 0.31, 0.7665, 0.5001], ["O", 0.8816, 0.887, 0.8452], ["O", 0.8885, 0.3447, 0.7427], ["O", 0.7438, 0.93, 0.5688], ["O", 0.9429, 0.7962, 0.6288], ["O", 0.989, 0.7212, 0.511], ["Al", 0.218, 0.7469, 0.3834], ["O", 0.7493, 0.4851, 0.7867], ["O", 0.4503, 0.4579, 0.4901], ["Al", 0.0494, 0.4765, 0.7038], ["O", 0.3276, 0.143, 0.6856], ["Al", 0.1008, 0.1354, 0.5123], ["Al", 0.6065, 0.5071, 0.604], ["Al", 0.1412, 0.3002, 0.6164], ["Ga", 0.9271, 0.9123, 0.3289], ["O", 0.456, 0.8006, 0.6183], ["O", 0.0582, 0.5886, 0.3698], ["O", 0.6296, 0.5881, 0.8398], ["O", 0.4604, 0.3819, 0.7539], ["Al", 0.3042, 0.478, 0.513], ["Al", 0.1362, 0.5541, 0.5994], ["Ga", 0.3335, 0.3006, 0.4436], ["O", 0.9706, 0.2415, 0.552], ["O", 0.7957, 0.1625, 0.6558], ["Ga", 0.8831, 0.536, 0.5279], ["O", 0.0205, 0.4811, 0.8427], ["O", 0.3224, 0.6214, 0.4758], ["Ga", 0.8262, 0.6882, 0.8142], ["O", 0.641, 0.305, 0.6897], ["Al", 0.055, 0.6564, 0.8583], ["Ga", 0.1481, 0.4151, 0.8236], ["O", 0.7097, 0.5486, 0.4461], ["Ga", 0.1331, 0.1376, 0.2681], ["O", 0.2088, 0.6792, 0.2639], ["O", 0.394, 0.9951, 0.9035], ["O", 0.2178, 0.8071, 0.4487], ["O", 0.9542, 0.0871, 0.4668], ["O", 0.1865, 0.6259, 0.6661], ["O", 0.0101, 0.1124, 0.3252], ["O", 0.2166, 0.1005, 0.4633], ["Al", 0.6041, 0.7891, 0.6022], ["O", 0.6178, 0.0849, 0.7291], ["O", 0.2362, 0.4731, 0.5784], ["O", 0.3472, 0.502, 0.8179], ["O", 0.14, 0.87, 0.7104], ["O", 0.057, 0.2355, 0.8461], ["O", 0.3217, 0.0198, 0.7849], ["Ga", 0.3349, 0.4569, 0.7397], ["Al", 0.378, 0.7977, 0.2833], ["O", 0.9022, 0.4762, 0.2727], ["O", 0.9681, 0.3024, 0.4104], ["Ga", 0.0736, 0.2731, 0.3635], ["O", 0.4551, 0.9421, 0.5282], ["Ga", 0.3205, 0.1528, 0.6051], ["Al", 0.7877, 0.4285, 0.7278], ["O", 0.5675, 0.6296, 0.5711], ["O", 0.1422, 0.2646, 0.222], ["O", 0.7653, 0.3868, 0.3798], ["O", 0.5698, 0.2435, 0.4788], ["Ga", 0.7717, 0.4766, 0.3141], ["Ga", 0.3144, 0.5338, 0.3456], ["O", 0.9406, 0.5674, 0.6987], ["Ga", 0.1529, 0.9332, 0.4277], ["Al", 0.6279, 0.1527, 0.6532], ["O", 0.1629, 0.4598, 0.7506], ["Al", 0.4973, 0.3406, 0.6878], ["Ga", 0.4605, 0.0956, 0.8372], ["O", 0.0211, 0.1041, 0.6525], ["H", 0.2256, 0.299, 0.1999], ["H", 0.5696, 0.2766, 0.2688], ["H", 0.602, 0.8606, 0.2457], ["H", 0.8459, 0.8048, 0.2366], ["H", 0.823, 0.5626, 0.9078], ["H", 0.3126, 0.9842, 0.9225], ["H", 0.9344, 0.4174, 0.8237], ["H", 0.8736, 0.8829, 0.8839]]}, "structure_after_r2scan": {"lattice_angstrom": [[10.97, 0.0, 0.0], [-5.485, 9.5, 0.0], [0.0, 0.0, 24.826]], "sites_fractional": [["W", 0.2057, 0.6314, 0.0699], ["S", 0.872, 0.2974, 0.0073], ["S", 0.8739, 0.2983, 0.1341], ["W", 0.3735, 0.9653, 0.0709], ["S", 0.0385, 0.6303, 0.0069], ["S", 0.0395, 0.6311, 0.1337], ["W", 0.2053, 0.131, 0.0702], ["S", 0.8717, 0.7965, 0.0067], ["S", 0.8724, 0.7973, 0.1331], ["W", 0.3721, 0.4645, 0.0704], ["S", 0.0388, 0.1308, 0.0066], ["S", 0.0364, 0.1279, 0.1323], ["W", 0.539, 0.7973, 0.0703], ["S", 0.2058, 0.4644, 0.0067], ["S", 0.2053, 0.4657, 0.1329], ["W", 0.539, 0.298, 0.0711], ["S", 0.2059, 0.9642, 0.0077], ["S", 0.2054, 0.9642, 0.1337], ["W", 0.7051, 0.6305, 0.0703], ["S", 0.3728, 0.2978, 0.0073], ["S", 0.3712, 0.2975, 0.1339], ["W", 0.8714, 0.9632, 0.0696], ["S", 0.5388, 0.6307, 0.007], ["S", 0.5388, 0.6307, 0.1337], ["W", 0.7063, 0.1316, 0.0711], ["S", 0.3733, 0.799, 0.0073], ["S", 0.3723, 0.7974, 0.1336], ["W", 0.8727, 0.4643, 0.0707], ["S", 0.541, 0.133, 0.0084], ["S", 0.5395, 0.1316, 0.1346], ["W", 0.0388, 0.7968, 0.0702], ["S", 0.7053, 0.4636, 0.0074], ["S", 0.7064, 0.465, 0.134], ["W", 0.0391, 0.2975, 0.0702], ["S", 0.7047, 0.9648, 0.007], ["S", 0.7058, 0.9635, 0.1336], ["Al", 0.628, 0.3737, 0.4262], ["Al", 0.5102, 0.6613, 0.8333], ["O", 0.0736, 0.9569, 0.2709], ["O", 0.3429, 0.7249, 0.3502], ["Ga", 0.7721, 0.7281, 0.4066], ["Al", 0.1342, 0.9275, 0.7764], ["Ga", 0.5768, 0.9298, 0.7667], ["O", 0.0315, 0.3774, 0.6429], ["Al", 0.8707, 0.2916, 0.5966], ["O", 0.0832, 0.0569, 0.7668], ["Al", 0.4016, 0.8417, 0.88], ["Ga", 0.1514, 0.1445, 0.7013], ["O", 0.7279, 0.1027, 0.4785], ["O", 0.2452, 0.3337, 0.6796], ["O", 0.8902, 0.4239, 0.4754], ["O", 0.9444, 0.4842, 0.5814], ["O", 0.4678, 0.3249, 0.3918], ["O", 0.3957, 0.9696, 0.2681], ["Ga", 0.3652, 0.7187, 0.6805], ["O", 0.8267, 0.7452, 0.7371], ["O", 0.6298, 0.5446, 0.6717], ["O", 0.2058, 0.2229, 0.5713], ["Al", 0.5712, 0.4225, 0.8092], ["Ga", 0.3465, 0.9849, 0.7102], ["O", 0.5251, 0.2784, 0.8485], ["Ga", 0.432, 0.3589, 0.3232], ["O", 0.4727, 0.335, 0.6127], ["O", 0.1259, 0.4307, 0.3108], ["Ga", 0.6351, 0.7142, 0.3031], ["O", 0.7384, 0.6263, 0.3315], ["O", 0.2212, 0.737, 0.8786], ["O", 0.5213, 0.9719, 0.8309], ["O", 0.7084, 0.5309, 0.5472], ["Al", 0.624, 0.5999, 0.5013], ["O", 0.0298, 0.7683, 0.8085], ["Ga", 0.8833, 0.9499, 0.6148], ["O", 0.5251, 0.7912, 0.2645], ["Al", 0.0606, 0.5469, 0.2929], ["O", 0.8884, 0.6371, 0.8839], ["O", 0.3013, 0.1893, 0.2936], ["Ga", 0.0495, 0.8529, 0.563], ["Ga", 0.5992, 0.1344, 0.5136], ["Al", 0.9579, 0.7449, 0.6908], ["Al", 0.7989, 0.1695, 0.7231], ["O", 0.8066, 0.0526, 0.7672], ["O", 0.2407, 0.9761, 0.5805], ["O", 0.796, 0.8442, 0.2602], ["O", 0.4507, 0.6177, 0.6957], ["O", 0.4873, 0.7477, 0.886], ["O", 0.2208, 0.9132, 0.3581], ["O", 0.7299, 0.8409, 0.3592], ["Ga", 0.2572, 0.9966, 0.2917], ["O", 0.4587, 0.542, 0.3105], ["O", 0.2594, 0.3653, 0.3766], ["O", 0.7044, 0.7752, 0.4709], ["O", 0.5935, 0.7683, 0.7734], ["Al", 0.9126, 0.2413, 0.4775], ["O", 0.9648, 0.8584, 0.392], ["Ga", 0.7779, 0.9596, 0.4937], ["O", 0.3883, 0.844, 0.7325], ["O", 0.9893, 0.9795, 0.5473], ["O", 0.4422, 0.0297, 0.6418], ["O", 0.6783, 0.2187, 0.5802], ["O", 0.5813, 0.3701, 0.28], ["O", 0.2123, 0.7318, 0.5644], ["Ga", 0.9487, 0.0716, 0.8098], ["Al", 0.6508, 0.7044, 0.7098], ["O", 0.1784, 0.3208, 0.4791], ["Al", 0.9224, 0.4484, 0.4062], ["Al", 0.3594, 0.9004, 0.5893], ["O", 0.7068, 0.8336, 0.6582], ["Ga", 0.3016, 0.7738, 0.4972], ["O", 0.8759, 0.8915, 0.8429], ["O", 0.8836, 0.3489, 0.7394], ["O", 0.7365, 0.9365, 0.5664], ["O", 0.9391, 0.805, 0.627], ["O", 0.9819, 0.7292, 0.5086], ["Al", 0.2106, 0.7538, 0.3802], ["O", 0.7461, 0.4891, 0.7852], ["O", 0.4431, 0.4662, 0.4871], ["Al", 0.0443, 0.4826, 0.7014], ["O", 0.3224, 0.1496, 0.6837], ["Al", 0.0926, 0.143, 0.5102], ["Al", 0.6007, 0.5142, 0.6018], ["Al", 0.1385, 0.3084, 0.6154], ["Ga", 0.9167, 0.9191, 0.3259], ["O", 0.4489, 0.8067, 0.6159], ["O", 0.0513, 0.5933, 0.3667], ["O", 0.6263, 0.593, 0.8376], ["O", 0.4576, 0.3895, 0.7518], ["Al", 0.2961, 0.4849, 0.5099], ["Al", 0.1297, 0.5603, 0.5967], ["Ga", 0.326, 0.307, 0.4411], ["O", 0.9611, 0.247, 0.5482], ["O", 0.7893, 0.1685, 0.6528], ["Ga", 0.8765, 0.5438, 0.5257], ["O", 0.0195, 0.49, 0.8408], ["O", 0.3111, 0.6268, 0.4724], ["Ga", 0.8227, 0.6919, 0.8124], ["O", 0.636, 0.3111, 0.6875], ["Al", 0.0533, 0.6643, 0.8577], ["Ga", 0.1434, 0.4206, 0.8208], ["O", 0.7018, 0.5558, 0.4432], ["Ga", 0.1254, 0.1462, 0.2657], ["O", 0.1999, 0.6814, 0.2602], ["O", 0.3989, 0.0005, 0.9051], ["O", 0.211, 0.8154, 0.4453], ["O", 0.9464, 0.0936, 0.4638], ["O", 0.1803, 0.632, 0.6633], ["O", 0.0019, 0.1178, 0.3238], ["O", 0.2077, 0.1063, 0.46], ["Al", 0.5977, 0.796, 0.6003], ["O", 0.6115, 0.0893, 0.7265], ["O", 0.23, 0.4797, 0.5756], ["O", 0.3426, 0.5081, 0.816], ["O", 0.1356, 0.8755, 0.7089], ["O", 0.0488, 0.2402, 0.8422], ["O", 0.3173, 0.0253, 0.7841], ["Ga", 0.3317, 0.4648, 0.7378], ["Al", 0.3692, 0.8023, 0.2789], ["O", 0.8929, 0.4792, 0.27], ["O", 0.9593, 0.3098, 0.4077], ["Ga", 0.0651, 0.2775, 0.3622], ["O", 0.4473, 0.9484, 0.5255], ["Ga", 0.3143, 0.1596, 0.6032], ["Al", 0.7834, 0.4336, 0.7257], ["O", 0.5616, 0.6367, 0.5689], ["O", 0.1465, 0.2849, 0.2228], ["O", 0.7565, 0.3932, 0.3768], ["O", 0.5622, 0.2508, 0.4761], ["Ga", 0.7615, 0.4804, 0.3107], ["Ga", 0.306, 0.5397, 0.3432], ["O", 0.9355, 0.5737, 0.6968], ["Ga", 0.1426, 0.9385, 0.4243], ["Al", 0.6212, 0.1581, 0.6507], ["O", 0.1592, 0.4675, 0.748], ["Al", 0.4934, 0.3482, 0.6857], ["Ga", 0.4558, 0.0982, 0.8372], ["O", 0.016, 0.1117, 0.6508], ["H", 0.1479, 0.3574, 0.2461], ["H", 0.5579, 0.2803, 0.2642], ["H", 0.592, 0.8616, 0.2402], ["H", 0.8392, 0.8141, 0.2333], ["H", 0.8201, 0.56, 0.9054], ["H", 0.3162, 0.9857, 0.9244], ["H", 0.9301, 0.4249, 0.8241], ["H", 0.8556, 0.8861, 0.8809]]}, "definitions": "The barrier for holes is the channel's valence edge less the insulator's, and that for electrons is the insulator's conduction edge less the channel's. By our own rule, the glass's valence edge passes over one filled level for every 20 anions, which in oxides usually puts it 0.2 to 0.7 eV under the highest, and with nitrogen can put it further. Its conduction edge passes over up to as many empty levels that are spread over fewer than ten atoms.", "run_times": ["r²SCAN and HSE06 on the channel in our DFT code, 2 runs (3 to 12 atoms): 22 to 28 s each on 16 vCPUs (AMD EPYC, Intel Xeon).", "melt, quench and vibrations of the glass with PET-MAD, 6 runs (125 atoms): 2,563 to 3,198 s each on 4 vCPUs (AMD EPYC).", "r²SCAN relaxation of the glass in our DFT code, 6 runs (125 atoms): 83 to 258 s each on 16 vCPUs (AMD EPYC).", "levels of the glass in our DFT code, once with HSE06 and twice with dielectric-dependent PBE0, 6 runs (125 atoms): 264 to 330 s each on 16 vCPUs (AMD EPYC).", "melt and quench of the film with PET-MAD, 16 runs (147 atoms): 2,239 to 4,071 s each on 4 vCPUs (AMD EPYC).", "relaxation of the sheet on the film with PET-MAD and D3, 16 runs (183 atoms): 421 to 1,337 s each on 4 vCPUs (AMD EPYC).", "r²SCAN+rVV10 relaxation of the stack in our DFT code, 16 runs (183 atoms): 69 to 133 s each on 16 vCPUs (AMD EPYC, Intel Xeon)."]}